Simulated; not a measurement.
{"formula": "Ba6Sb3P", "space_group": "P2_1/c", "property": "effective masses", "method": {"name": "r²SCAN+rVV10 without spin–orbit coupling or phonons, as the bare bands' conductivity masses, averaged over each edge's carriers at 300 K", "program": "The DFT code and BoltzTraP2 26.3.1", "known_error": "We have no test on bands as narrow as its holes', whose masses depend strongly on the functional, and whose real carriers often hop as small polarons, while in our tests the electrons' masses of 12 semiconductors were 8% off HSE06's."}, "notes": ["A carrier's mass is the harmonic mean over directions.", "The distance to the next band is the least at one k-point, among the states within 0.1 eV of the edge.", "Spin–orbit coupling on its heavy atoms can change the masses markedly.", "Coordinates of k are in the reciprocal axes of the conventional cell.", "The remaining notes are on the crystal's structure and ground state.", "Without spin–orbit coupling, a narrow gap in r²SCAN+rVV10 of a compound of Sb, Te, Hg or Tl can be too wide as well as too narrow."], "caution": "Some of these results are doubtful; see the notes after them.", "values": {"electron_mass_mₑ": 0.34, "electron_masses_by_direction_mₑ": {"at 12° from a": 0.29, "along b": 0.35, "at 12° from the normal to the ab plane": 0.38}, "electron_density_of_states_mass_mₑ": 0.31, "effective_density_of_conduction_states_at_300_K_per_cm3": 4.3e+18, "conduction_bottom_at": "Γ", "distance_to_the_next_conduction_band_eV": 0.43, "hole_mass_mₑ": 3.2, "hole_masses_by_direction_mₑ": {"along b": 2.6, "at 5° from a": 3.4, "at 5° from the normal to the ab plane": 4.1}, "hole_density_of_states_mass_mₑ": 7.0, "effective_density_of_valence_states_at_300_K_per_cm3": 4.6e+20, "valence_top_at": "Γ", "distance_to_the_next_valence_band_eV": 0.0}, "structure": {"cell": {"a": 8.389, "b": 9.039, "c": 14.513, "beta": 125.22}, "sites": [["Ba", "4e", 0.1278, 0.1798, 0.433], ["Ba", "4e", 0.2537, 0.6968, 0.4284], ["Ba", "4e", 0.4038, 0.0724, 0.2597], ["Sb", "2a", 0, 0, 0], ["Sb", "4e", 0.2211, 0.0806, 0.7491], ["P", "2d", 0.5, 0, 0.5]], "relaxed_in": "r²SCAN+rVV10", "starting_structure": "a calculated one from the Alexandria database"}, "ground_state": {"method": "r²SCAN+rVV10", "program": "dft", "energy_above_hull_meV_per_atom": 57, "magnetic_order": "none"}, "notes_on_the_results": {"notes": ["With spin–orbit coupling the valence top is at the zone-boundary point k = (0.5, 0.5, −0.5), so the holes' masses may differ from these."]}, "run_times": {"this_property": ["r²SCAN+rVV10 single point with band energies, 6 runs (20 atoms, 12 k-points): from 19 s (bands at 25 k-points) to 95 s (bands at 320 k-points) on 16 vCPUs (AMD EPYC), summing to 6.4 min.", "BoltzTraP2, band interpolation and Boltzmann transport (20 atoms, 12 bands, 551 irreducible k-points): 10 s on 4 vCPUs (AMD EPYC).", "Together these used 1.7 vCPU-hours."]}}